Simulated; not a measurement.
{"formula": "Dy2Ni12As7", "space_group": "P-6", "property": "plasma frequency and Fermi velocity", "method": {"name": "r²SCAN", "program": "Our DFT code and BoltzTraP2 26.3.1", "known_error": "In our tests on 28 metals, its plasma frequencies missed the measured ones by 13% in the median and were mostly too high, most of all in the magnets Fe and FeSn, at 1.7 and 2.6 times the measured."}, "notes": ["BoltzTraP2 interpolated the bands from 234 irreducible k-points. The sums over the Fermi surface are at 300 K, without spin–orbit coupling. The plasma frequency is Drude's, unscreened. All electrons are taken to have one mean free path λ, which isn't calculated. Correlations that make electrons heavier are left out.", "The remaining notes are on the crystal's structure and ground state.", "Dy is calculated as trivalent, with its 4f electrons held in the core, so their moment and levels are left out. Its PAW file is pslibrary's, regenerated with an added f projector that was set by agreement with VASP."], "values": {"plasma_frequency_eV": 1.95, "rms_fermi_velocity_1e5_m_per_s": 1.95, "resistivity_times_mean_free_path_1e-16_ohm_m2": 28.0, "lowest_plasma_frequency_eV": 1.31, "highest_plasma_frequency_eV": 2.84, "resistivity_times_mean_free_path_along_best_axis_1e-16_ohm_m2": 14.7, "resistivity_times_mean_free_path_along_worst_axis_1e-16_ohm_m2": 51.3}, "structure": {"cell": {"a": 9.282, "c": 3.804}, "sites": [["Dy", "1a", 0, 0, 0], ["Dy", "1d", "1/3", "2/3", 0.5], ["Ni", "3j", 0.1033, 0.3915, 0], ["Ni", "3j", 0.3875, 0.2053, 0], ["Ni", "3k", 0.0435, 0.7596, 0.5], ["Ni", "3k", 0.5521, 0.1232, 0.5], ["As", "1e", "2/3", "1/3", 0], ["As", "3j", 0.0715, 0.623, 0], ["As", "3k", 0.2606, 0.0356, 0.5]], "relaxed_in": "r²SCAN", "starting_structure": "a calculated one from the Materials Project"}, "ground_state": {"method": "r²SCAN", "program": "our DFT code", "energy_above_hull_meV_per_atom": 0, "magnetic_order_without_4f_moments": "none"}, "notes_on_the_results": {"notes": ["The plasma frequency is 1.31 eV in the ab plane and 2.84 along c, with a root mean square of 1.95. On their own k-mesh, these sums have 0.52 states per eV and atom at the Fermi level.", "The resistivity times λ is 51.3 × 10⁻¹⁶ Ω m² in the ab plane and 14.7 along c, with a harmonic mean of 28.0."]}, "run_times": {"this_property": ["Our DFT code, r²SCAN single point with band energies, 5 runs (21 atoms, 250 k-points): from 32 s (bands at 35 k-points) to 1.7 min (bands at 320 k-points) on 16 vCPUs, summing to 5.4 min.", "BoltzTraP2, band interpolation and Boltzmann transport, 3 runs (21 atoms): from 4 s (9 bands, 35 irreducible k-points) to 4 s (10 bands, 234 irreducible k-points) on 4 vCPUs (AMD EPYC), summing to 12 s.", "Together these used 87 vCPU-minutes."]}}